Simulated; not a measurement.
{"formula": "Sr2BiIrO6", "space_group": "P2_1/c", "property": "orbital make-up of the electronic states", "method": {"name": "r²SCAN, with Löwdin's projections of the states", "program": "our DFT code", "known_error": "In our tests on 61 crystals, our DFT code and VASP agreed within 0.05 eV on a centre and 1 point on a share nine times in ten, but another choice of orbitals often changes a share by 10 to 60% of itself, and typically moves a centre by 0.1 eV, or by 0.3 for an early metal's d and 0.7 for a metal's p."}, "notes": ["Our DFT code projects the states on free atoms' orbitals, made orthogonal by Löwdin's method, and our own script averages over energy, so counts and shares are approximate.", "A shell's centre is the mean energy of the middle 80% of its filled states, over all its element's atoms, and its marks are the means around their 10% and 90% points. Its count includes its share of the bonds, so a formally empty shell has one too.", "What a shell has below the lowest energy that is counted, as in the 2s bands of N, O and F, is left out, so its count can be short.", "Energies are from the Fermi level, and states are counted down to −12 eV, or −17 for Bi 6s. A shell may have gaps between its marks, so its centre is a mean and needn't be a level. Weight in a distant band can pull a mark far out, and the centre too.", "Densities of states are of both spins, and are converged to about 5%, except beside narrow peaks and in dips. Those at the Fermi level are averaged over about 0.1 eV, so beside a steep edge they take in its tail.", "The rest of the states lies in shells that aren't named, such as most elements' outer s, or in no orbital, as between the atoms. Most metals' empty p shells aren't projected on, so their neighbours' counts and shares take in part of that weight.", "The empty d shell of Sr is projected on for the shares, and not for the counts.", "The d shell of Sr is wide enough to take in part of the neighbours' states, so its weight at the Fermi level can be too high.", "These states are calculated without spin–orbit coupling, which would split Bi 6p and Ir 5d.", "The remaining notes are on the crystal's structure and ground state.", "Without a U, r²SCAN can turn an insulating oxide or halide with moments into a metal.", "The magnetic orders were compared without spin–orbit coupling, which is strong on Ir, and can change which is lowest.", "r²SCAN can give a metal moments that are too large, or that the real one lacks, and can choose the wrong order."], "values": {"filled_shells": {"Bi 6s": {"electrons_per_atom": 1.7, "centre_eV": -9.18, "lower_mark_eV": -11.1, "upper_mark_eV": -1.4}, "Bi 6p": {"electrons_per_atom": 1.3, "centre_eV": -5.31, "lower_mark_eV": -7.1, "upper_mark_eV": -2.4}, "Ir 5d": {"electrons_per_atom": 6.4, "centre_eV": -4.45, "lower_mark_eV": -6.9, "upper_mark_eV": -0.6}, "O 2p": {"electrons_per_atom": 5.1, "centre_eV": -3.69, "lower_mark_eV": -6.5, "upper_mark_eV": -1.7}}, "states_at_the_fermi_level_per_eV_per_atom": 0.26, "mean_states_per_eV_per_atom_in_ranges_from_the_fermi_level": {"−1.5 to 0 eV": 0.32, "−0.3 to 0 eV": 0.22, "0 to 0.3 eV": 0.48, "0 to 1.5 eV": 0.13}, "shares_at_the_fermi_level_percent": {"Ir 5d": 51, "O 2p": 40, "Sr 4d": 2, "Bi 6p": 2, "Bi 6s": 1, "the rest": 3}, "states_at_the_fermi_level_per_eV_per_atom_of_its_element": {"Sr 4d": 0.03, "Bi 6s": 0.035, "Bi 6p": 0.056, "Ir 5d": 1.32, "O 2p": 0.17}}, "structure": {"cell": {"a": 5.813, "b": 5.984, "c": 10.007, "beta": 124.82}, "sites": [["Sr", "4e", 0.2664, 0.049, 0.7507], ["Bi", "2a", 0, 0, 0], ["Ir", "2d", 0.5, 0, 0.5], ["O", "4e", 0.1802, 0.0317, 0.2744], ["O", "4e", 0.2718, 0.6913, 0.0459], ["O", "4e", 0.3683, 0.2262, 0.0547]], "relaxed_in": "r²SCAN", "starting_structure": "a calculated one from the Alexandria database"}, "ground_state": {"method": "r²SCAN", "program": "our DFT code", "energy_above_hull_meV_per_atom": 42, "magnetic_order": "antiferromagnetic"}, "notes_on_the_results": {"notes": ["Within 1.5 eV of the Fermi level the density of states, per eV and atom and averaged over about 0.1 eV, is highest (0.61) at −1.05 eV. It stays above half of that from −1.23 to −0.68 eV. Within 1.5 eV of the Fermi level it is lowest (0.000) at +1.10 eV."]}, "run_times": {"this_property": ["Our DFT code, r²SCAN single point with density of states, 2 runs (20 atoms, 180 k-points, 1,056-point k-mesh for the density of states, spin-polarised): 4.7 to 5.6 min each on 16 vCPUs (AMD EPYC).", "Of these, the runs added for the analysis of the shells (methods run: r²SCAN) used 76 vCPU-minutes.", "Of these, the runs added for the analysis of the Fermi level (methods run: r²SCAN) used 90 vCPU-minutes.", "A calculation may also rest on runs that weren't added for it."]}}